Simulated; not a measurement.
{"formula": "La3Si3Cl2", "space_group": "C2/m", "property": "electric field gradients and quadrupole couplings", "method": {"name": "r²SCAN+rVV10", "program": "dft", "known_error": "In our tests on 74 crystals, 83 quadrupole couplings of various elements lay typically 10% from the measured ones, and within 25% four times in five, though small ones can be far off."}, "notes": ["The gradients are for atoms at rest. Vzz is the tensor's principal value of largest size. A coupling is the size of eQVzz/h, for the isotope's tabulated quadrupole moment Q (Stone, IAEA, INDC(NDS)-0833, 2021). A site's number counts its element's sites in the structure's order."], "caution": "Some of these results are doubtful; see the notes after them.", "structure": {"cell": {"a": 18.078, "b": 4.248, "c": 10.621, "beta": 97.96}, "sites": [["La", "4i", 0.0359, 0, 0.3305], ["La", "4i", 0.1167, 0, 0.9908], ["La", "4i", 0.1806, 0, 0.6483], ["Si", "4i", 0.4116, 0, 0.2229], ["Si", "4i", 0.4356, 0, 0.4491], ["Si", "4i", 0.4814, 0, 0.8886], ["Cl", "4i", 0.2032, 0, 0.3724], ["Cl", "4i", 0.2735, 0, 0.892]], "relaxed_in": "r²SCAN+rVV10", "starting_structure": "a calculated one from the Materials Project"}, "values": {"sites": {"La1": {"Vzz_1e21_V_per_m2": -5.85, "asymmetry": 0.2, "isotope": "139La", "quadrupole_coupling_size_MHz": 29.1, "highest_NQR_line_MHz": 6.22}, "La2": {"Vzz_1e21_V_per_m2": 2.9, "asymmetry": 0.22, "isotope": "139La", "quadrupole_coupling_size_MHz": 14.5, "highest_NQR_line_MHz": 3.08}, "La3": {"Vzz_1e21_V_per_m2": -4.66, "asymmetry": 0.05, "isotope": "139La", "quadrupole_coupling_size_MHz": 23.2, "highest_NQR_line_MHz": 4.98}, "Si1": {"Vzz_1e21_V_per_m2": 2.37, "asymmetry": 0.98}, "Si2": {"Vzz_1e21_V_per_m2": -3.06, "asymmetry": 0.89}, "Si3": {"Vzz_1e21_V_per_m2": -1.91, "asymmetry": 0.81}, "Cl1": {"Vzz_1e21_V_per_m2": 2.2, "asymmetry": 0.32, "Vzz_axis": "at 18° to its shortest bond (to La)", "isotope": "35Cl", "quadrupole_coupling_size_MHz": 4.35, "highest_NQR_line_MHz": 2.21}, "Cl2": {"Vzz_1e21_V_per_m2": 4.3, "asymmetry": 0.39, "Vzz_axis": "at 31° to its shortest bond (to La)", "isotope": "35Cl", "quadrupole_coupling_size_MHz": 8.5, "highest_NQR_line_MHz": 4.36}}}, "ground_state": {"method": "r²SCAN+rVV10", "program": "dft", "energy_above_hull_meV_per_atom": 0, "magnetic_order": "none"}, "notes_on_the_results": {"notes": ["By Löwdin's projections, Cl1's p orbital along the axis of Vzz holds 1.76 electrons, and the two across it 1.82 each on average; Cl2's p orbital along the axis of Vzz holds 1.75 electrons, and the two across it 1.84 each on average. These counts move charge from anions to cations, so they compare only between sites with like neighbours, and to about 0.03 electron. In our tests an imbalance of under 0.2 electron followed the gradient poorly.", "At La1, La2, La3, Si1, Si2 and Si3, a coarser mesh of k-points may change the gradient by up to a quarter, or by 0.04 × 10²¹ V/m² where it is small.", "Where the asymmetry is near 1, Vzz's sign and axis say little."]}, "run_times": {"this_property": ["r²SCAN+rVV10 single point with electric field gradients, 2 runs (16 atoms): 19 s (240 k-points) and 24 s (540 k-points) on 16 vCPUs (AMD EPYC).", "r²SCAN+rVV10 single point (16 atoms, 240 k-points): 23 s on 16 vCPUs (AMD EPYC).", "Together these used 18 vCPU-minutes."]}}